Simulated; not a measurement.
{"formula": "K2YbI4", "space_group": "I4/mmm", "property": "band gap", "method": {"name": "HSE06, without phonons or spin–orbit coupling, but for the values that name the coupling", "program": "dft", "known_error": "In our tests on two compounds of divalent ytterbium, HSE06's gap without spin–orbit coupling was 0.3 and 0.85 eV narrower than the measured one."}, "notes": ["The change that spin–orbit coupling makes to the gap is from HSE06 made self-consistent with it.", "HSE06 puts ytterbium's filled 4f levels too high, so a gap that starts from them is too narrow, and far too narrow with the coupling.", "The remaining notes are on the crystal's structure and ground state.", "r²SCAN binds trivalent Yb too weakly, by about 0.6 eV for each Yb atom beyond its usual error, and divalent YbCl₂ by 0.4, in our tests against measurement.", "r²SCAN puts ytterbium's filled 4f states too high, so the real gap may be much wider than r²SCAN's."], "values": {"band_gap_eV": 3.06, "gap_type": "direct", "valence_top_at": "Γ", "conduction_bottom_at": "Γ", "least_direct_gap_eV": 3.06, "band_gap_with_spin_orbit_eV": 2.45, "least_direct_gap_with_spin_orbit_eV": 2.45}, "structure": {"cell": {"a": 6.007, "c": 17.688}, "sites": [["K", "4e", 0, 0, 0.3651], ["Yb", "2a", 0, 0, 0], ["I", "4c", 0, 0.5, 0], ["I", "4e", 0, 0, 0.1733]], "relaxed_in": "r²SCAN+rVV10", "starting_structure": "a calculated one from the Alexandria database"}, "ground_state": {"method": "r²SCAN+rVV10", "program": "dft", "energy_above_hull_meV_per_atom": 92, "band_gap_eV": 0.97, "band_gap_with_spin_orbit_eV": 0.43, "magnetic_order": "none"}, "run_times": {"this_property": ["HSE06 single point with band energies (7 atoms, 75 k-points, bands at 4 k-points): 1.9 min on 16 vCPUs (Intel Xeon).", "HSE06 single point (7 atoms, 16 k-points): 28 s on 16 vCPUs (Intel Xeon).", "HSE06+SOC single point (7 atoms, 16 k-points): 2.8 min on 16 vCPUs (Intel Xeon).", "Together these used 83 vCPU-minutes."]}}